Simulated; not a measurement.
{"formula": "Ga3Al2", "space_group": "P-1", "property": "optical response and colour of a metal", "method": {"name": "r²SCAN", "program": "dft", "known_error": "In our tests on 21 metals, its reflectance near 633 nm missed the measured one by 4 percentage points in the median, but by 19 to 28 in copper, TiN and AuAl₂, and in an earlier test by 38 in VN."}, "notes": ["The spectrum is that of independent particles, without local fields or spin–orbit coupling. The free electrons' damping isn't calculated, but taken as 0.1 eV. The transitions between bands are smeared by 0.1 eV, and their lifetimes, which would smooth peaks and dips, are left out.", "A reflectance is a flat surface's at normal incidence, and the colour is that of its mirror reflection in daylight. They and ε are means over polarisations. The film is free-standing and has that mean ε, and the sunlight is AM1.5G. The sphere is far smaller than the wavelength, and a value for a range is a mean over photon energy.", "The lowest plasmon is taken as the first energy at which ε₁ rises through zero with an ε₂ under 2, or under 5 if that zero is sharp. The strongest peak of energy loss can lie far higher. Over 8 eV ε₁ often grazes zero, so the plasmon can be many eV wide, and another zero could have counted. Its energy hasn't been tested against measurement."], "caution": "The crystal's structure or ground state is in some doubt; see the notes after the results.", "values": {"unscreened_plasma_energy_of_free_electrons_eV": 10.28, "least_unscreened_plasma_energy_over_polarisations_eV": 9.36, "polarisation_of_plasmon_and_onset": "in the direction in which the crystal conducts best", "lowest_plasmon_eV": 14.42, "interband_onset_eV": null, "reflectance_percent": {"450 nm": 93, "550 nm": 93, "633 nm": 92, "650 nm": 92}, "permittivity_at_633_nm": {"ε1": -61, "ε2": 21}, "interband_ε2": {"0.5 eV": 282, "0.75 eV": 138, "1 eV": 99, "1.25 eV": 63, "1.5 eV": 39, "2 eV": 18, "3 eV": 5.1, "5 eV": 0.99}, "plasmonic_quality_−ε1/ε2_at_633_nm": 2.9, "colour_CIELAB": {"L*": 97, "a*": 0, "b*": 0, "C*": 0}, "sunlight_absorbed_by_an_opaque_piece_percent": 7, "daylight_through_a_10_nm_film_percent": 8, "width_of_hyperbolic_range_eV": 0.0, "absorption_of_a_small_sphere_in_water_um2_per_um3": {"400 to 700 nm": 1.9, "700 to 1350 nm": 0.57}, "mean_interband_ε2_from_800_to_2500_nm": 108}, "structure": {"cell": {"a": 5.004, "b": 5.452, "c": 7.211, "alpha": 83.07, "beta": 74.31, "gamma": 63.69}, "sites": [["Ga", "2i", 0.0098, 0.2345, 0.0422], ["Ga", "2i", 0.2459, 0.7668, 0.5405], ["Ga", "2i", 0.4055, 0.1872, 0.2503], ["Al", "2i", 0.1332, 0.3071, 0.6469], ["Al", "2i", 0.441, 0.6936, 0.1454]], "relaxed_in": "r²SCAN", "starting_structure": "a calculated one from the Alexandria database"}, "ground_state": {"method": "r²SCAN", "program": "dft", "energy_above_hull_meV_per_atom": 114, "magnetic_order": "none"}, "notes_on_the_results": {"notes": ["The free electrons' plasma energy is 10.28 eV (11.1 at 10° from a, 10.3 perpendicular to the ac plane and 9.4 at 26° from c). The plasmon is given for light polarised in the direction in which the crystal conducts best. With the transitions between bands, the lowest plasmon lies at 14.42 eV, where that polarisation's ε₁ rises through zero and ε₂, with the free electrons' part, is 0.04.", "For light polarised in the direction in which the crystal conducts best, the ε₂ of the transitions between bands is already over 1 at 0.3 eV, the lowest energy that is looked at, so no onset is given. But it falls under 1 higher up. Counting only energies below 5 eV, it stays there longest from 4.40 eV, and that stretch lasts up to 20 eV, as far as is looked. A clear window, in which it stays under 1 just above the plasmon, is looked for only where the plasmon lies under 5 eV.", "At 633 nm, depending on the polarisation, the reflectance runs from 90 to 95%, a contrast of 5 points.", "The absorption of a small sphere of it in water has no strong, clear peak between 0.5 and 5 eV, but rises to 17 μm² per μm³ by 5 eV. The sphere's plasmon needs ε₁ near −3.5 and a small ε₂.", "The remaining notes are on the crystal's structure and ground state.", "The crystal's relaxation began in space group P1 with 10 atoms in the primitive cell, and ended within 0.03 Å of the higher symmetry of space group P-1.", "Started from a learned potential's guess instead, DFT relaxes the crystal into another form, with space group P-1 and 16.81 Å³ per atom, which is 5 meV per atom lower."]}, "run_times": {"this_property": ["r²SCAN single point with independent-particle optics (10 atoms, 360 k-points, 100 bands, k·p interpolation between the k-points): 99 s on 16 vCPUs (AMD EPYC)."]}}